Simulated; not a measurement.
{"material": "amorphous Zr₀.₇Tm₀.₃O₁.₈₅ on 4H-SiC", "family": "amorphous insulators on GaN and silicon carbide", "design": {"channel": "4H-SiC", "host": "Zr", "guest": "Tm", "share": 0.3, "nitrogen": 0}, "what": "one periodic stack of amorphous Zr₀.₇Tm₀.₃O₁.₈₅ and 4H-SiC(0001), with two interfaces", "formula": "Tm10Zr23C120H24O73Si120", "method": "Quenched from the melt with the learned potential PET-MAD, and partly relaxed in r²SCAN (our DFT code) with the channel's inner planes held. The barriers use this stack's line-up, HSE06 edges for the channel, and dielectric-dependent PBE0 edges for the vibrating glass. The channel is two mirrored halves, whose backs are capped with hydrogen and face each other across a gap.", "check_against_measurements": {"summary": "Barriers for holes were compared with 18 photoemission values from three groups, mostly of simple oxides on GaN. A change of insulator within one group's values was 0.63 eV off, against 1.03 eV for predicting no change, but among the metal oxides alone it was hardly better than predicting no change. Barriers for electrons failed the same check (1.6 eV off, no better than no change), and oxynitrides, the interface's own dipole and the other properties are unchecked.", "properties": {"barrier for holes": {"bar": "missed, with an error in a change of 0.63 eV, where 0.5 was allowed and predicting no change gives 1.03", "least_change_taken_as_resolved": "0.65 eV"}}, "failed": {"barrier for electrons": "an error in a change of 1.63 eV, against a bar of 0.50 and 1.60 for predicting no change"}}, "known_limit": "Against 12 measured cases on GaN and SiC, ten of this method's conduction edges were within about 0.8 eV, as often high as low. MgO's was about 3 eV too low, and that of an oxide of Al and Ti 1.5 eV too high. So a change in the barrier for electrons between insulators was no better than predicting none. Where our DFT code holds a lanthanide's 4f shell in the core, it uses pslibrary's PAW files with an added f projector. That projector was set by agreement with VASP, so a repeat in VASP isn't wholly independent.", "caveats": ["The learned potential treated Tm as Lu. DFT has Tm with its 4f shell in the core, so the edges leave out any 4f levels.", "By our own rule, a cell is partly crystallised if its cations' strongest Bragg peak is over half a perfect crystal's. Glassy ones have 0.15 to 0.4 of it, and some lie between.", "The hybrid's gaps of these glasses can miss those of real films by about 2 eV either way. Silica's is 9.9 eV against a measured 8.9 (Afanas'ev and Stesmans, 2000), and MgO's barriers on GaN are 2.3 eV for holes and 0.1 for electrons, against a measured 1.2 and 2.8 (Supardan and colleagues, 2019)."], "quench_ps": 13.8, "partly_crystallised": false, "strongest_bragg_peak_of_the_cations": 0.299, "barriers_ev": {"electrons": 0.547, "holes": 2.039}, "r2scan_gap_at_one_k_point_ev": 2.721, "largest_force_left_ev_angstrom": 0.057, "structure_from_learned_potential": {"lattice_angstrom": [[9.228, 5.328, 0.0], [-9.228, 5.328, 0.0], [0.0, 0.0, 44.043]], "sites_fractional": [["Si", 0.9984, 0.5073, 0.6213], ["Si", 0.1641, 0.8381, 0.6219], ["Si", 0.9961, 0.0052, 0.6214], ["Si", 0.1627, 0.3378, 0.6235], ["Si", 0.3315, 0.6713, 0.6235], ["Si", 0.3293, 0.1698, 0.6209], ["Si", 0.4986, 0.5044, 0.6246], ["Si", 0.6608, 0.8391, 0.6219], ["Si", 0.4975, 0.0059, 0.6215], ["Si", 0.665, 0.3386, 0.6209], ["Si", 0.8327, 0.672, 0.6225], ["Si", 0.8313, 0.1757, 0.6211], ["C", 0.1665, 0.6719, 0.6084], ["C", 0.3304, 0.0034, 0.6075], ["C", 0.1633, 0.1716, 0.6078], ["C", 0.3319, 0.5038, 0.6096], ["C", 0.4952, 0.8369, 0.6078], ["C", 0.4976, 0.3383, 0.6083], ["C", 0.6639, 0.671, 0.609], ["C", 0.8295, 0.0053, 0.6081], ["C", 0.6641, 0.1713, 0.6073], ["C", 0.8316, 0.505, 0.6074], ["C", 0.9984, 0.8385, 0.6078], ["C", 0.9994, 0.34, 0.6077], ["Si", 0.167, 0.6675, 0.5652], ["Si", 0.3326, 0.0002, 0.5648], ["Si", 0.1661, 0.1677, 0.565], ["Si", 0.3333, 0.5007, 0.5659], ["Si", 0.4988, 0.8333, 0.565], ["Si", 0.4996, 0.3346, 0.5652], ["Si", 0.6658, 0.667, 0.5656], ["Si", 0.8325, 0.0007, 0.565], ["Si", 0.6662, 0.1673, 0.5647], ["Si", 0.833, 0.5009, 0.5648], ["Si", 0.9997, 0.8342, 0.565], ["Si", 0.0003, 0.3346, 0.565], ["C", 0.1667, 0.5, 0.5509], ["C", 0.3333, 0.8333, 0.5509], ["C", 0.1667, 1.0, 0.5509], ["C", 0.3333, 0.3333, 0.5509], ["C", 0.5, 0.6667, 0.5509], ["C", 0.5, 0.1667, 0.5509], ["C", 0.6667, 0.5, 0.5509], ["C", 0.8333, 0.8333, 0.5509], ["C", 0.6667, 1.0, 0.5509], ["C", 0.8333, 0.3333, 0.5509], ["C", 0.0, 0.6667, 0.5509], ["C", 0.0, 0.1667, 0.5509], ["Si", 0.1667, 0.5, 0.5079], ["Si", 0.3333, 0.8333, 0.5079], ["Si", 0.1667, 1.0, 0.5079], ["Si", 0.3333, 0.3333, 0.5079], ["Si", 0.5, 0.6667, 0.5079], ["Si", 0.5, 0.1667, 0.5079], ["Si", 0.6667, 0.5, 0.5079], ["Si", 0.8333, 0.8333, 0.5079], ["Si", 0.6667, 1.0, 0.5079], ["Si", 0.8333, 0.3333, 0.5079], ["Si", 0.0, 0.6667, 0.5079], ["Si", 0.0, 0.1667, 0.5079], ["C", 0.1667, 0.6667, 0.4936], ["C", 0.3333, 0.0, 0.4936], ["C", 0.1667, 0.1667, 0.4936], ["C", 0.3333, 0.5, 0.4936], ["C", 0.5, 0.8333, 0.4936], ["C", 0.5, 0.3333, 0.4936], ["C", 0.6667, 0.6667, 0.4936], ["C", 0.8333, 0.0, 0.4936], ["C", 0.6667, 0.1667, 0.4936], ["C", 0.8333, 0.5, 0.4936], ["C", 0.0, 0.8333, 0.4936], ["C", 0.0, 0.3333, 0.4936], ["Si", 0.1667, 0.6667, 0.4507], ["Si", 0.3333, 0.0, 0.4507], ["Si", 0.1667, 0.1667, 0.4507], ["Si", 0.3333, 0.5, 0.4507], ["Si", 0.5, 0.8333, 0.4507], ["Si", 0.5, 0.3333, 0.4507], ["Si", 0.6667, 0.6667, 0.4507], ["Si", 0.8333, 0.0, 0.4507], ["Si", 0.6667, 0.1667, 0.4507], ["Si", 0.8333, 0.5, 0.4507], ["Si", 0.0, 0.8333, 0.4507], ["Si", 0.0, 0.3333, 0.4507], ["C", 1.0, 0.5, 0.4365], ["C", 0.1667, 0.8333, 0.4365], ["C", 0.0, 0.0, 0.4365], ["C", 0.1667, 0.3333, 0.4365], ["C", 0.3333, 0.6667, 0.4365], ["C", 0.3333, 0.1667, 0.4365], ["C", 0.5, 0.5, 0.4365], ["C", 0.6667, 0.8333, 0.4365], ["C", 0.5, 1.0, 0.4365], ["C", 0.6667, 0.3333, 0.4365], ["C", 0.8333, 0.6667, 0.4365], ["C", 0.8333, 0.1667, 0.4365], ["Si", 1.0, 0.5, 0.3935], ["Si", 0.1667, 0.8333, 0.3935], ["Si", 0.0, 0.0, 0.3935], ["Si", 0.1667, 0.3333, 0.3935], ["Si", 0.3333, 0.6667, 0.3935], ["Si", 0.3333, 0.1667, 0.3935], ["Si", 0.5, 0.5, 0.3935], ["Si", 0.6667, 0.8333, 0.3935], ["Si", 0.5, 1.0, 0.3935], ["Si", 0.6667, 0.3333, 0.3935], ["Si", 0.8333, 0.6667, 0.3935], ["Si", 0.8333, 0.1667, 0.3935], ["C", 0.1667, 0.6667, 0.3792], ["C", 0.3333, 0.0, 0.3792], ["C", 0.1667, 0.1667, 0.3792], ["C", 0.3333, 0.5, 0.3792], ["C", 0.5, 0.8333, 0.3792], ["C", 0.5, 0.3333, 0.3792], ["C", 0.6667, 0.6667, 0.3792], ["C", 0.8333, 0.0, 0.3792], ["C", 0.6667, 0.1667, 0.3792], ["C", 0.8333, 0.5, 0.3792], ["C", 0.0, 0.8333, 0.3792], ["C", 0.0, 0.3333, 0.3792], ["H", 0.1667, 0.6667, 0.3549], ["H", 0.3333, 0.0, 0.3549], ["H", 0.1667, 0.1667, 0.3549], ["H", 0.3333, 0.5, 0.3549], ["H", 0.5, 0.8333, 0.3549], ["H", 0.5, 0.3333, 0.3549], ["H", 0.6667, 0.6667, 0.3549], ["H", 0.8333, 0.0, 0.3549], ["H", 0.6667, 0.1667, 0.3549], ["H", 0.8333, 0.5, 0.3549], ["H", 0.0, 0.8333, 0.3549], ["H", 0.0, 0.3333, 0.3549], ["Si", 0.0008, 0.4989, 0.9987], ["Si", 0.1694, 0.836, 0.001], ["Si", 0.0062, 0.9985, 0.0033], ["Si", 0.1673, 0.3337, 0.9979], ["Si", 0.3351, 0.6692, 0.9987], ["Si", 0.3356, 0.1661, 0.9999], ["Si", 0.4987, 0.4955, 0.0005], ["Si", 0.6622, 0.8246, 0.0015], ["Si", 0.5047, 0.0005, 0.9986], ["Si", 0.667, 0.3335, 0.9995], ["Si", 0.8343, 0.6654, 0.0003], ["Si", 0.8396, 0.1714, 0.998], ["C", 0.168, 0.6672, 0.0137], ["C", 0.3378, 0.0013, 0.014], ["C", 0.1705, 0.1695, 0.0143], ["C", 0.333, 0.5005, 0.013], ["C", 0.5009, 0.8332, 0.0142], ["C", 0.4999, 0.3308, 0.0146], ["C", 0.6662, 0.6628, 0.0151], ["C", 0.8331, 0.9977, 0.0127], ["C", 0.6706, 0.1673, 0.0129], ["C", 0.8343, 0.499, 0.0137], ["C", 0.0012, 0.8304, 0.0156], ["C", 0.0026, 0.3338, 0.0137], ["Si", 0.1669, 0.6665, 0.0567], ["Si", 0.3346, 0.0005, 0.057], ["Si", 0.168, 0.1681, 0.0573], ["Si", 0.3326, 0.5001, 0.0565], ["Si", 0.4997, 0.8332, 0.0571], ["Si", 0.4998, 0.3327, 0.0572], ["Si", 0.6665, 0.6658, 0.0576], ["Si", 0.8328, 0.9999, 0.0568], ["Si", 0.6676, 0.1669, 0.0564], ["Si", 0.8335, 0.4996, 0.0568], ["Si", 0.0001, 0.8322, 0.0579], ["Si", 0.0003, 0.3335, 0.0566], ["C", 0.1667, 0.5, 0.0713], ["C", 0.3333, 0.8333, 0.0713], ["C", 0.1667, 1.0, 0.0713], ["C", 0.3333, 0.3333, 0.0713], ["C", 0.5, 0.6667, 0.0713], ["C", 0.5, 0.1667, 0.0713], ["C", 0.6667, 0.5, 0.0713], ["C", 0.8333, 0.8333, 0.0713], ["C", 0.6667, 1.0, 0.0713], ["C", 0.8333, 0.3333, 0.0713], ["C", 0.0, 0.6667, 0.0713], ["C", 0.0, 0.1667, 0.0713], ["Si", 0.1667, 0.5, 0.1143], ["Si", 0.3333, 0.8333, 0.1143], ["Si", 0.1667, 1.0, 0.1143], ["Si", 0.3333, 0.3333, 0.1143], ["Si", 0.5, 0.6667, 0.1143], ["Si", 0.5, 0.1667, 0.1143], ["Si", 0.6667, 0.5, 0.1143], ["Si", 0.8333, 0.8333, 0.1143], ["Si", 0.6667, 1.0, 0.1143], ["Si", 0.8333, 0.3333, 0.1143], ["Si", 0.0, 0.6667, 0.1143], ["Si", 0.0, 0.1667, 0.1143], ["C", 0.1667, 0.6667, 0.1287], ["C", 0.3333, 0.0, 0.1287], ["C", 0.1667, 0.1667, 0.1287], ["C", 0.3333, 0.5, 0.1287], ["C", 0.5, 0.8333, 0.1287], ["C", 0.5, 0.3333, 0.1287], ["C", 0.6667, 0.6667, 0.1287], ["C", 0.8333, 0.0, 0.1287], ["C", 0.6667, 0.1667, 0.1287], ["C", 0.8333, 0.5, 0.1287], ["C", 0.0, 0.8333, 0.1287], ["C", 0.0, 0.3333, 0.1287], ["Si", 0.1667, 0.6667, 0.1715], ["Si", 0.3333, 0.0, 0.1715], ["Si", 0.1667, 0.1667, 0.1715], ["Si", 0.3333, 0.5, 0.1715], ["Si", 0.5, 0.8333, 0.1715], ["Si", 0.5, 0.3333, 0.1715], ["Si", 0.6667, 0.6667, 0.1715], ["Si", 0.8333, 0.0, 0.1715], ["Si", 0.6667, 0.1667, 0.1715], ["Si", 0.8333, 0.5, 0.1715], ["Si", 0.0, 0.8333, 0.1715], ["Si", 0.0, 0.3333, 0.1715], ["C", 1.0, 0.5, 0.1857], ["C", 0.1667, 0.8333, 0.1857], ["C", 0.0, 0.0, 0.1857], ["C", 0.1667, 0.3333, 0.1857], ["C", 0.3333, 0.6667, 0.1857], ["C", 0.3333, 0.1667, 0.1857], ["C", 0.5, 0.5, 0.1857], ["C", 0.6667, 0.8333, 0.1857], ["C", 0.5, 1.0, 0.1857], ["C", 0.6667, 0.3333, 0.1857], ["C", 0.8333, 0.6667, 0.1857], ["C", 0.8333, 0.1667, 0.1857], ["Si", 1.0, 0.5, 0.2287], ["Si", 0.1667, 0.8333, 0.2287], ["Si", 0.0, 0.0, 0.2287], ["Si", 0.1667, 0.3333, 0.2287], ["Si", 0.3333, 0.6667, 0.2287], ["Si", 0.3333, 0.1667, 0.2287], ["Si", 0.5, 0.5, 0.2287], ["Si", 0.6667, 0.8333, 0.2287], ["Si", 0.5, 1.0, 0.2287], ["Si", 0.6667, 0.3333, 0.2287], ["Si", 0.8333, 0.6667, 0.2287], ["Si", 0.8333, 0.1667, 0.2287], ["C", 0.1667, 0.6667, 0.243], ["C", 0.3333, 0.0, 0.243], ["C", 0.1667, 0.1667, 0.243], ["C", 0.3333, 0.5, 0.243], ["C", 0.5, 0.8333, 0.243], ["C", 0.5, 0.3333, 0.243], ["C", 0.6667, 0.6667, 0.243], ["C", 0.8333, 0.0, 0.243], ["C", 0.6667, 0.1667, 0.243], ["C", 0.8333, 0.5, 0.243], ["C", 0.0, 0.8333, 0.243], ["C", 0.0, 0.3333, 0.243], ["H", 0.1667, 0.6667, 0.2673], ["H", 0.3333, 0.0, 0.2673], ["H", 0.1667, 0.1667, 0.2673], ["H", 0.3333, 0.5, 0.2673], ["H", 0.5, 0.8333, 0.2673], ["H", 0.5, 0.3333, 0.2673], ["H", 0.6667, 0.6667, 0.2673], ["H", 0.8333, 0.0, 0.2673], ["H", 0.6667, 0.1667, 0.2673], ["H", 0.8333, 0.5, 0.2673], ["H", 0.0, 0.8333, 0.2673], ["H", 0.0, 0.3333, 0.2673], ["O", 0.0211, 0.9943, 0.9665], ["O", 0.8322, 0.9586, 0.7101], ["Zr", 0.7475, 0.2674, 0.8691], ["O", 0.8915, 0.5561, 0.714], ["O", 0.4199, 0.9548, 0.7763], ["O", 0.5047, 0.6614, 0.9114], ["Zr", 0.69, 0.8933, 0.7471], ["O", 0.3332, 0.6016, 0.8536], ["Zr", 0.6601, 0.6271, 0.9348], ["O", 0.7493, 0.7248, 0.738], ["O", 0.4071, 0.3722, 0.7848], ["O", 0.9993, 0.1097, 0.827], ["O", 0.5649, 0.7524, 0.7831], ["Zr", 0.0955, 0.683, 0.695], ["O", 0.1088, 0.5018, 0.902], ["O", 0.6007, 0.9979, 0.7249], ["O", 0.3326, 0.6762, 0.6616], ["O", 0.3493, 0.8135, 0.9051], ["O", 0.2954, 0.5002, 0.749], ["O", 0.5696, 0.4472, 0.9053], ["O", 0.3417, 0.6895, 0.9614], ["O", 0.5677, 0.251, 0.8456], ["O", 0.6527, 0.33, 0.9627], ["Zr", 0.1027, 0.4839, 0.757], ["Tm", 0.5783, 0.406, 0.8133], ["O", 0.0773, 0.267, 0.7693], ["O", 0.0599, 0.8342, 0.7202], ["O", 0.0223, 0.0787, 0.9118], ["O", 0.8095, 0.7765, 0.9051], ["O", 0.8842, 0.3599, 0.7698], ["Zr", 0.1577, 0.9968, 0.9328], ["O", 0.7714, 0.0681, 0.7732], ["O", 0.7392, 0.1587, 0.8293], ["Tm", 0.1576, 0.6727, 0.9356], ["O", 0.1975, 0.064, 0.7732], ["O", 0.5114, 0.9945, 0.9614], ["O", 0.4282, 0.4019, 0.7208], ["O", 0.9929, 0.0139, 0.6588], ["O", 0.1575, 0.8379, 0.6595], ["Tm", 0.4843, 0.2865, 0.691], ["O", 0.9939, 0.5192, 0.6587], ["O", 0.5474, 0.5585, 0.8416], ["O", 0.7159, 0.8665, 0.8454], ["O", 0.9705, 0.8155, 0.7906], ["Zr", 0.4853, 0.8662, 0.6898], ["Zr", 0.9268, 0.2251, 0.8041], ["Zr", 0.0923, 0.9865, 0.8158], ["Zr", 0.5132, 0.8531, 0.9297], ["O", 0.3015, 0.8214, 0.7123], ["Zr", 0.8947, 0.6689, 0.7572], ["O", 0.0068, 0.5008, 0.9621], ["O", 0.4613, 0.8961, 0.8408], ["O", 0.6673, 0.3401, 0.6583], ["Tm", 0.1587, 0.013, 0.6889], ["O", 0.5251, 0.716, 0.7136], ["O", 0.9184, 0.2235, 0.8805], ["O", 0.8258, 0.6697, 0.9634], ["O", 0.1526, 0.3361, 0.6608], ["Tm", 0.2906, 0.9191, 0.8725], ["O", 0.8583, 0.1729, 0.9607], ["O", 0.1636, 0.3305, 0.9606], ["O", 0.6469, 0.8441, 0.6592], ["O", 0.2433, 0.3403, 0.8937], ["O", 0.651, 0.806, 0.9628], ["Zr", 0.0785, 0.3101, 0.9188], ["O", 0.7133, 0.5375, 0.7785], ["Zr", 0.5016, 0.0728, 0.816], ["O", 0.0023, 0.9111, 0.8577], ["O", 0.1428, 0.1957, 0.7108], ["Zr", 0.1126, 0.5398, 0.8557], ["Tm", 0.5293, 0.5616, 0.7567], ["O", 0.8735, 0.2464, 0.7163], ["Zr", 0.5254, 0.7497, 0.8291], ["O", 0.5034, 0.4896, 0.9638], ["Tm", 0.9254, 0.7057, 0.8766], ["Zr", 0.8742, 0.0034, 0.8723], ["Zr", 0.2584, 0.9226, 0.7509], ["Tm", 0.3119, 0.4962, 0.6952], ["O", 0.838, 0.1977, 0.6583], ["O", 0.065, 0.4346, 0.8161], ["O", 0.3267, 0.0958, 0.9044], ["Zr", 0.511, 0.2558, 0.9288], ["O", 0.6253, 0.1939, 0.9053], ["O", 0.1227, 0.7252, 0.8513], ["O", 0.3234, 0.1627, 0.658], ["O", 0.4976, 0.0079, 0.6585], ["O", 0.5882, 0.2362, 0.7841], ["Tm", 0.8434, 0.9859, 0.9436], ["Zr", 0.2515, 0.2583, 0.7534], ["O", 0.3362, 0.0993, 0.7212], ["O", 0.8381, 0.6779, 0.6592], ["Zr", 0.4266, 0.5059, 0.8808], ["O", 0.4987, 0.5026, 0.6624], ["O", 0.1708, 0.8494, 0.9637], ["Zr", 0.9574, 0.1515, 0.6903], ["O", 0.1083, 0.6794, 0.7607], ["O", 0.3326, 0.1576, 0.9618], ["O", 0.878, 0.4813, 0.8654], ["O", 0.2938, 0.03, 0.8294], ["Tm", 0.7245, 0.7365, 0.6888], ["O", 0.7061, 0.9639, 0.9061], ["Zr", 0.8295, 0.3702, 0.6889], ["O", 0.6536, 0.2949, 0.7169], ["O", 0.1174, 0.5103, 0.7106], ["O", 0.0987, 0.814, 0.9072], ["Zr", 0.696, 0.2006, 0.7517]]}, "structure_after_r2scan": {"lattice_angstrom": [[9.228, 5.328, 0.0], [-9.228, 5.328, 0.0], [0.0, 0.0, 44.043]], "sites_fractional": [["Si", 0.9984, 0.5047, 0.6207], ["Si", 0.1648, 0.8345, 0.6218], ["Si", 0.9979, 0.0025, 0.621], ["Si", 0.1635, 0.3341, 0.6229], ["Si", 0.3321, 0.6689, 0.6233], ["Si", 0.3294, 0.1665, 0.6213], ["Si", 0.5008, 0.5036, 0.6241], ["Si", 0.6624, 0.8374, 0.6221], ["Si", 0.4983, 0.0038, 0.6219], ["Si", 0.6656, 0.3365, 0.6209], ["Si", 0.8344, 0.6699, 0.6221], ["Si", 0.8325, 0.1727, 0.6211], ["C", 0.167, 0.6692, 0.6081], ["C", 0.3314, 0.001, 0.6077], ["C", 0.1646, 0.1689, 0.6075], ["C", 0.3327, 0.5019, 0.6095], ["C", 0.4965, 0.8355, 0.608], ["C", 0.4979, 0.3357, 0.6086], ["C", 0.6659, 0.6702, 0.6088], ["C", 0.8309, 0.0035, 0.6082], ["C", 0.6651, 0.1691, 0.6076], ["C", 0.8315, 0.5025, 0.6071], ["C", 0.9999, 0.8364, 0.6076], ["C", 0.9997, 0.3373, 0.6076], ["Si", 0.1672, 0.6672, 0.5651], ["Si", 0.3328, 0.9997, 0.565], ["Si", 0.1664, 0.1671, 0.5649], ["Si", 0.3334, 0.5003, 0.5658], ["Si", 0.499, 0.8332, 0.5652], ["Si", 0.4995, 0.3341, 0.5653], ["Si", 0.6662, 0.667, 0.5655], ["Si", 0.8327, 0.0004, 0.565], ["Si", 0.6663, 0.1668, 0.5648], ["Si", 0.8328, 0.5004, 0.5647], ["Si", 0.0001, 0.8339, 0.565], ["Si", 0.0001, 0.334, 0.5649], ["C", 0.1667, 0.5, 0.5509], ["C", 0.3333, 0.8333, 0.5509], ["C", 0.1667, 1.0, 0.5509], ["C", 0.3333, 0.3333, 0.5509], ["C", 0.5, 0.6667, 0.5509], ["C", 0.5, 0.1667, 0.5509], ["C", 0.6667, 0.5, 0.5509], ["C", 0.8333, 0.8333, 0.5509], ["C", 0.6667, 1.0, 0.5509], ["C", 0.8333, 0.3333, 0.5509], ["C", 0.0, 0.6667, 0.5509], ["C", 0.0, 0.1667, 0.5509], ["Si", 0.1667, 0.5, 0.5079], ["Si", 0.3333, 0.8333, 0.5079], ["Si", 0.1667, 1.0, 0.5079], ["Si", 0.3333, 0.3333, 0.5079], ["Si", 0.5, 0.6667, 0.5079], ["Si", 0.5, 0.1667, 0.5079], ["Si", 0.6667, 0.5, 0.5079], ["Si", 0.8333, 0.8333, 0.5079], ["Si", 0.6667, 1.0, 0.5079], ["Si", 0.8333, 0.3333, 0.5079], ["Si", 0.0, 0.6667, 0.5079], ["Si", 0.0, 0.1667, 0.5079], ["C", 0.1667, 0.6667, 0.4936], ["C", 0.3333, 0.0, 0.4936], ["C", 0.1667, 0.1667, 0.4936], ["C", 0.3333, 0.5, 0.4936], ["C", 0.5, 0.8333, 0.4936], ["C", 0.5, 0.3333, 0.4936], ["C", 0.6667, 0.6667, 0.4936], ["C", 0.8333, 0.0, 0.4936], ["C", 0.6667, 0.1667, 0.4936], ["C", 0.8333, 0.5, 0.4936], ["C", 0.0, 0.8333, 0.4936], ["C", 0.0, 0.3333, 0.4936], ["Si", 0.1667, 0.6667, 0.4507], ["Si", 0.3333, 0.0, 0.4507], ["Si", 0.1667, 0.1667, 0.4507], ["Si", 0.3333, 0.5, 0.4507], ["Si", 0.5, 0.8333, 0.4507], ["Si", 0.5, 0.3333, 0.4507], ["Si", 0.6667, 0.6667, 0.4507], ["Si", 0.8333, 0.0, 0.4507], ["Si", 0.6667, 0.1667, 0.4507], ["Si", 0.8333, 0.5, 0.4507], ["Si", 0.0, 0.8333, 0.4507], ["Si", 0.0, 0.3333, 0.4507], ["C", 1.0, 0.5, 0.4365], ["C", 0.1667, 0.8333, 0.4365], ["C", 0.0, 0.0, 0.4365], ["C", 0.1667, 0.3333, 0.4365], ["C", 0.3333, 0.6667, 0.4365], ["C", 0.3333, 0.1667, 0.4365], ["C", 0.5, 0.5, 0.4365], ["C", 0.6667, 0.8333, 0.4365], ["C", 0.5, 1.0, 0.4365], ["C", 0.6667, 0.3333, 0.4365], ["C", 0.8333, 0.6667, 0.4365], ["C", 0.8333, 0.1667, 0.4365], ["Si", 1.0, 0.5, 0.3935], ["Si", 0.1667, 0.8333, 0.3935], ["Si", 0.0, 0.0, 0.3935], ["Si", 0.1667, 0.3333, 0.3935], ["Si", 0.3333, 0.6667, 0.3935], ["Si", 0.3333, 0.1667, 0.3935], ["Si", 0.5, 0.5, 0.3935], ["Si", 0.6667, 0.8333, 0.3935], ["Si", 0.5, 1.0, 0.3935], ["Si", 0.6667, 0.3333, 0.3935], ["Si", 0.8333, 0.6667, 0.3935], ["Si", 0.8333, 0.1667, 0.3935], ["C", 0.1667, 0.6667, 0.3792], ["C", 0.3333, 0.0, 0.3792], ["C", 0.1667, 0.1667, 0.3792], ["C", 0.3333, 0.5, 0.3792], ["C", 0.5, 0.8333, 0.3792], ["C", 0.5, 0.3333, 0.3792], ["C", 0.6667, 0.6667, 0.3792], ["C", 0.8333, 0.0, 0.3792], ["C", 0.6667, 0.1667, 0.3792], ["C", 0.8333, 0.5, 0.3792], ["C", 0.0, 0.8333, 0.3792], ["C", 0.0, 0.3333, 0.3792], ["H", 0.1667, 0.6667, 0.3549], ["H", 0.3333, 0.0, 0.3549], ["H", 0.1667, 0.1667, 0.3549], ["H", 0.3333, 0.5, 0.3549], ["H", 0.5, 0.8333, 0.3549], ["H", 0.5, 0.3333, 0.3549], ["H", 0.6667, 0.6667, 0.3549], ["H", 0.8333, 0.0, 0.3549], ["H", 0.6667, 0.1667, 0.3549], ["H", 0.8333, 0.5, 0.3549], ["H", 0.0, 0.8333, 0.3549], ["H", 0.0, 0.3333, 0.3549], ["Si", 0.9988, 0.4964, 0.9995], ["Si", 0.1689, 0.8318, 0.0016], ["Si", 0.0075, 0.9963, 0.0035], ["Si", 0.1662, 0.3308, 0.9981], ["Si", 0.3353, 0.6663, 0.9995], ["Si", 0.3353, 0.1633, 0.9998], ["Si", 0.4984, 0.4941, 0.0011], ["Si", 0.662, 0.8223, 0.0018], ["Si", 0.5038, 0.9977, 0.9985], ["Si", 0.6666, 0.3315, 0.9997], ["Si", 0.834, 0.6639, 0.001], ["Si", 0.8387, 0.1685, 0.9982], ["C", 0.1678, 0.6642, 0.0141], ["C", 0.3373, 0.9986, 0.014], ["C", 0.1708, 0.1677, 0.0144], ["C", 0.3322, 0.4978, 0.0133], ["C", 0.5011, 0.8316, 0.0144], ["C", 0.4994, 0.3288, 0.0146], ["C", 0.6659, 0.6611, 0.0155], ["C", 0.8339, 0.9954, 0.0128], ["C", 0.6697, 0.1651, 0.0129], ["C", 0.833, 0.4971, 0.0142], ["C", 0.0014, 0.8283, 0.0159], ["C", 0.0018, 0.3314, 0.0139], ["Si", 0.1668, 0.666, 0.057], ["Si", 0.3347, 0.0001, 0.057], ["Si", 0.1682, 0.1679, 0.0572], ["Si", 0.3323, 0.4994, 0.0566], ["Si", 0.4997, 0.8331, 0.0572], ["Si", 0.4996, 0.3321, 0.0572], ["Si", 0.6663, 0.6654, 0.0577], ["Si", 0.8329, 0.9993, 0.0568], ["Si", 0.6674, 0.1665, 0.0564], ["Si", 0.8331, 0.4993, 0.0569], ["Si", 0.0001, 0.8318, 0.058], ["Si", 0.0003, 0.333, 0.0567], ["C", 0.1667, 0.5, 0.0713], ["C", 0.3333, 0.8333, 0.0713], ["C", 0.1667, 1.0, 0.0713], ["C", 0.3333, 0.3333, 0.0713], ["C", 0.5, 0.6667, 0.0713], ["C", 0.5, 0.1667, 0.0713], ["C", 0.6667, 0.5, 0.0713], ["C", 0.8333, 0.8333, 0.0713], ["C", 0.6667, 1.0, 0.0713], ["C", 0.8333, 0.3333, 0.0713], ["C", 0.0, 0.6667, 0.0713], ["C", 0.0, 0.1667, 0.0713], ["Si", 0.1667, 0.5, 0.1143], ["Si", 0.3333, 0.8333, 0.1143], ["Si", 0.1667, 1.0, 0.1143], ["Si", 0.3333, 0.3333, 0.1143], ["Si", 0.5, 0.6667, 0.1143], ["Si", 0.5, 0.1667, 0.1143], ["Si", 0.6667, 0.5, 0.1143], ["Si", 0.8333, 0.8333, 0.1143], ["Si", 0.6667, 1.0, 0.1143], ["Si", 0.8333, 0.3333, 0.1143], ["Si", 0.0, 0.6667, 0.1143], ["Si", 0.0, 0.1667, 0.1143], ["C", 0.1667, 0.6667, 0.1287], ["C", 0.3333, 0.0, 0.1287], ["C", 0.1667, 0.1667, 0.1287], ["C", 0.3333, 0.5, 0.1287], ["C", 0.5, 0.8333, 0.1287], ["C", 0.5, 0.3333, 0.1287], ["C", 0.6667, 0.6667, 0.1287], ["C", 0.8333, 0.0, 0.1287], ["C", 0.6667, 0.1667, 0.1287], ["C", 0.8333, 0.5, 0.1287], ["C", 0.0, 0.8333, 0.1287], ["C", 0.0, 0.3333, 0.1287], ["Si", 0.1667, 0.6667, 0.1715], ["Si", 0.3333, 0.0, 0.1715], ["Si", 0.1667, 0.1667, 0.1715], ["Si", 0.3333, 0.5, 0.1715], ["Si", 0.5, 0.8333, 0.1715], ["Si", 0.5, 0.3333, 0.1715], ["Si", 0.6667, 0.6667, 0.1715], ["Si", 0.8333, 0.0, 0.1715], ["Si", 0.6667, 0.1667, 0.1715], ["Si", 0.8333, 0.5, 0.1715], ["Si", 0.0, 0.8333, 0.1715], ["Si", 0.0, 0.3333, 0.1715], ["C", 1.0, 0.5, 0.1857], ["C", 0.1667, 0.8333, 0.1857], ["C", 0.0, 0.0, 0.1857], ["C", 0.1667, 0.3333, 0.1857], ["C", 0.3333, 0.6667, 0.1857], ["C", 0.3333, 0.1667, 0.1857], ["C", 0.5, 0.5, 0.1857], ["C", 0.6667, 0.8333, 0.1857], ["C", 0.5, 1.0, 0.1857], ["C", 0.6667, 0.3333, 0.1857], ["C", 0.8333, 0.6667, 0.1857], ["C", 0.8333, 0.1667, 0.1857], ["Si", 1.0, 0.5, 0.2287], ["Si", 0.1667, 0.8333, 0.2287], ["Si", 0.0, 0.0, 0.2287], ["Si", 0.1667, 0.3333, 0.2287], ["Si", 0.3333, 0.6667, 0.2287], ["Si", 0.3333, 0.1667, 0.2287], ["Si", 0.5, 0.5, 0.2287], ["Si", 0.6667, 0.8333, 0.2287], ["Si", 0.5, 1.0, 0.2287], ["Si", 0.6667, 0.3333, 0.2287], ["Si", 0.8333, 0.6667, 0.2287], ["Si", 0.8333, 0.1667, 0.2287], ["C", 0.1667, 0.6667, 0.243], ["C", 0.3333, 0.0, 0.243], ["C", 0.1667, 0.1667, 0.243], ["C", 0.3333, 0.5, 0.243], ["C", 0.5, 0.8333, 0.243], ["C", 0.5, 0.3333, 0.243], ["C", 0.6667, 0.6667, 0.243], ["C", 0.8333, 0.0, 0.243], ["C", 0.6667, 0.1667, 0.243], ["C", 0.8333, 0.5, 0.243], ["C", 0.0, 0.8333, 0.243], ["C", 0.0, 0.3333, 0.243], ["H", 0.1667, 0.6667, 0.2673], ["H", 0.3333, 0.0, 0.2673], ["H", 0.1667, 0.1667, 0.2673], ["H", 0.3333, 0.5, 0.2673], ["H", 0.5, 0.8333, 0.2673], ["H", 0.5, 0.3333, 0.2673], ["H", 0.6667, 0.6667, 0.2673], ["H", 0.8333, 0.0, 0.2673], ["H", 0.6667, 0.1667, 0.2673], ["H", 0.8333, 0.5, 0.2673], ["H", 0.0, 0.8333, 0.2673], ["H", 0.0, 0.3333, 0.2673], ["O", 0.0248, 0.9905, 0.9668], ["O", 0.8368, 0.9488, 0.7099], ["Zr", 0.7535, 0.2443, 0.8692], ["O", 0.8939, 0.5383, 0.7132], ["O", 0.4001, 0.9271, 0.7783], ["O", 0.5066, 0.6474, 0.9117], ["Zr", 0.6914, 0.8781, 0.7464], ["O", 0.3369, 0.5834, 0.8541], ["Zr", 0.6601, 0.6135, 0.9354], ["O", 0.7509, 0.7086, 0.7372], ["O", 0.4144, 0.3601, 0.7838], ["O", 0.9987, 0.0805, 0.8269], ["O", 0.5667, 0.7379, 0.7826], ["Zr", 0.1051, 0.673, 0.6948], ["O", 0.1136, 0.4831, 0.9035], ["O", 0.6071, 0.9891, 0.7248], ["O", 0.3339, 0.673, 0.6614], ["O", 0.3489, 0.7932, 0.9053], ["O", 0.2902, 0.4729, 0.7456], ["O", 0.5746, 0.4323, 0.9065], ["O", 0.3427, 0.6838, 0.9622], ["O", 0.5743, 0.2331, 0.8453], ["O", 0.6526, 0.328, 0.9628], ["Zr", 0.0861, 0.441, 0.7493], ["Tm", 0.5832, 0.3881, 0.8127], ["O", 0.0798, 0.248, 0.7694], ["O", 0.0549, 0.817, 0.7198], ["O", 0.0252, 0.0586, 0.9117], ["O", 0.8096, 0.7639, 0.9044], ["O", 0.8876, 0.3442, 0.7726], ["Zr", 0.1587, 0.9826, 0.9337], ["O", 0.7729, 0.0503, 0.7728], ["O", 0.7389, 0.132, 0.8293], ["Tm", 0.1576, 0.6581, 0.9362], ["O", 0.2025, 0.059, 0.7751], ["O", 0.51, 0.99, 0.9611], ["O", 0.4424, 0.3927, 0.7193], ["O", 0.9956, 0.008, 0.6585], ["O", 0.1596, 0.8302, 0.6594], ["Tm", 0.4853, 0.2609, 0.6921], ["O", 0.9921, 0.5139, 0.6579], ["O", 0.5518, 0.5407, 0.8412], ["O", 0.7109, 0.8438, 0.8457], ["O", 0.026, 0.7999, 0.7855], ["Zr", 0.4856, 0.8598, 0.6897], ["Zr", 0.9321, 0.2024, 0.8047], ["Zr", 0.1005, 0.9655, 0.8162], ["Zr", 0.514, 0.8419, 0.9302], ["O", 0.3052, 0.8211, 0.7123], ["Zr", 0.8989, 0.6479, 0.7546], ["O", 0.0001, 0.4981, 0.9631], ["O", 0.4594, 0.876, 0.8411], ["O", 0.6686, 0.3356, 0.6584], ["Tm", 0.1554, 0.9975, 0.6889], ["O", 0.524, 0.7067, 0.7135], ["O", 0.9203, 0.1983, 0.8817], ["O", 0.8275, 0.6706, 0.964], ["O", 0.1541, 0.3268, 0.66], ["Tm", 0.2904, 0.9001, 0.8732], ["O", 0.8539, 0.1637, 0.9612], ["O", 0.1609, 0.3231, 0.9607], ["O", 0.6502, 0.8414, 0.6594], ["O", 0.2547, 0.3226, 0.8937], ["O", 0.6518, 0.8023, 0.9634], ["Zr", 0.0872, 0.2909, 0.9176], ["O", 0.7233, 0.5304, 0.7793], ["Zr", 0.5039, 0.053, 0.8163], ["O", 0.9932, 0.8775, 0.8558], ["O", 0.1448, 0.1883, 0.71], ["Zr", 0.1178, 0.5232, 0.8577], ["Tm", 0.5302, 0.5482, 0.756], ["O", 0.9003, 0.2565, 0.7181], ["Zr", 0.5234, 0.7296, 0.8285], ["O", 0.5029, 0.4908, 0.9644], ["Tm", 0.9225, 0.6807, 0.8777], ["Zr", 0.8708, 0.9735, 0.8729], ["Zr", 0.2389, 0.8976, 0.7535], ["Tm", 0.3206, 0.483, 0.6931], ["O", 0.8394, 0.1906, 0.6589], ["O", 0.0549, 0.3962, 0.8226], ["O", 0.3291, 0.0754, 0.9055], ["Zr", 0.5149, 0.2354, 0.9287], ["O", 0.6276, 0.1723, 0.9051], ["O", 0.1217, 0.706, 0.8522], ["O", 0.3215, 0.1554, 0.6583], ["O", 0.4991, 0.0063, 0.6593], ["O", 0.5874, 0.213, 0.7834], ["Tm", 0.8447, 0.9793, 0.9443], ["Zr", 0.2584, 0.2433, 0.7522], ["O", 0.326, 0.0884, 0.7231], ["O", 0.8416, 0.6742, 0.6587], ["Zr", 0.4352, 0.4918, 0.8809], ["O", 0.5064, 0.5082, 0.6618], ["O", 0.1703, 0.8382, 0.9642], ["Zr", 0.9608, 0.1409, 0.6899], ["O", 0.106, 0.6436, 0.7538], ["O", 0.3333, 0.1513, 0.9618], ["O", 0.8804, 0.4584, 0.8678], ["O", 0.2987, 0.0195, 0.8314], ["Tm", 0.7168, 0.719, 0.6877], ["O", 0.7054, 0.9467, 0.9064], ["Zr", 0.8336, 0.3599, 0.6872], ["O", 0.6612, 0.2749, 0.7162], ["O", 0.1279, 0.499, 0.7049], ["O", 0.0981, 0.7977, 0.9078], ["Zr", 0.7065, 0.1894, 0.7522]]}, "definitions": "The barrier for holes is the channel's valence edge less the insulator's, and that for electrons is the insulator's conduction edge less the channel's. By our own rule, the glass's valence edge passes over one filled level for every 20 anions, which in oxides usually puts it 0.2 to 0.7 eV under the highest, and with nitrogen can put it further. Its conduction edge passes over up to as many empty levels that are spread over fewer than ten atoms.", "run_times": ["r²SCAN and HSE06 on the channel's crystal in our DFT code (8 atoms): 8 s on 16 vCPUs (Intel Xeon).", "melt, quench and vibrations of the glass with PET-MAD, 6 runs (97 atoms): 1,408 to 1,802 s each on 4 vCPUs (AMD EPYC).", "r²SCAN relaxation of the glass in our DFT code, 6 runs (97 atoms): 163 to 649 s each on 16 vCPUs (Intel Xeon).", "levels of the glass in our DFT code, once with HSE06 and twice with dielectric-dependent PBE0, 6 runs (97 atoms): 340 to 589 s each on 16 vCPUs (Intel Xeon).", "melt and quench of the insulator on the channel with PET-MAD, 10 runs (274 atoms): 843 to 2,779 s each on 16 vCPUs (AMD EPYC, Intel Xeon).", "r²SCAN relaxation of the stack in our DFT code, 10 runs (370 atoms): 366 to 692 s each on 16 vCPUs (Intel Xeon)."]}